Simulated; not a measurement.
{"formula": "Mg2BN2Br", "space_group": "C2/c", "property": "electronic permittivity and Born charges", "method": {"name": "HSE06 perturbation theory, with the ions held, on the structure from r²SCAN", "program": "dft", "known_error": "In our tests of HSE06 on 19 crystals without moments, the electronic permittivity was typically 2% from the measured one, and at worst 35% too low."}, "notes": ["The indices and the reflectance, at normal incidence, hold well below the gap and above the vibrations, and the polarisability is by Clausius and Mossotti's relation. A single permittivity is a mean over directions, and the single index and the reflectance follow from the mean electronic permittivity. The principal indices are listed lowest first, and the birefringence is their spread.", "Tensors have x along a and y in the plane of a and b, and a Born tensor is that of the atom at its site's listed position, with a row for each direction of the field.", "The structure's stability wasn't tested in HSE06.", "The remaining notes are on the crystal's structure and ground state.", "The gap in r²SCAN is typically 20 to 30% too narrow, by our tests."], "structure": {"cell": {"a": 9.143, "b": 6.618, "c": 6.49, "beta": 109.36}, "sites": [["Mg", "8f", 0.2421, 0.1029, 0.1637], ["B", "4e", 0, 0.8869, 0.25], ["N", "8f", 0.1549, 0.1126, 0.822], ["Br", "4e", 0, 0.3693, 0.25]], "relaxed_in": "r²SCAN", "starting_structure": "a calculated one from the Materials Project"}, "values": {"electronic_permittivity": 3.45, "refractive_index": 1.86, "principal_refractive_indices": [1.772, 1.833, 1.964], "birefringence": 0.192, "reflectance_below_the_gap": 0.09, "electronic_polarisability_Å3_per_formula_unit": 9.95, "electronic_permittivity_tensor": [[3.81, 0, 0.17], [0, 3.36, 0], [0.17, 0, 3.18]], "born_charges_e": [{"site": "Mg", "mean": 2.12, "tensor": [[2.39, 0.03, 0.11], [-0.19, 2.06, -0.14], [0.06, -0.05, 1.9]]}, {"site": "B", "mean": 1.43, "tensor": [[2.97, 0, 0.98], [0, 0.66, 0], [0.98, 0, 0.66]]}, {"site": "N", "mean": -2.22, "tensor": [[-3.1, -0.1, -0.54], [0.01, -1.77, -0.11], [-0.51, -0.12, -1.79]]}, {"site": "Br", "mean": -1.22, "tensor": [[-1.54, 0, -0.11], [0, -1.24, 0], [-0.09, 0, -0.88]]}]}, "ground_state": {"method": "r²SCAN", "program": "dft", "energy_above_hull_meV_per_atom": 6, "magnetic_order": "none"}, "run_times": {"this_property": ["HSE06 single point (12 atoms, 18 k-points): 4 s on 16 vCPUs (AMD EPYC).", "HSE06 DFPT permittivity and Born charges with their ground state (12 atoms, 18 k-points, further k-points of its own for the field's response): 41 s on 16 vCPUs (AMD EPYC).", "Together these used 12 vCPU-minutes."]}}